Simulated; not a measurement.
{"formula": "Ca4Ta2O9", "space_group": "P2_1/c", "property": "dielectric response", "method": {"name": "r²SCAN perturbation theory, at 0 K", "program": "dft", "known_error": "In our tests against measurements, in r²SCAN, electronic permittivities under 5, in transition metals' compounds, were typically 10% off (4 crystals), and static ones from 20 to 40 were 16% off (20, mostly measured at room temperature)."}, "notes": ["The indices and the reflectance, at normal incidence, hold well below the gap and above the vibrations, and the polarisability is by Clausius and Mossotti's relation. A single permittivity is a mean over directions, and the single index and the reflectance follow from the mean electronic permittivity. The principal indices are listed lowest first, and the birefringence is their spread.", "Tensors have x along a and y in the plane of a and b, and a Born tensor is that of the atom at its site's listed position, with a row for each direction of the field. An element's sites are numbered in the structure's order.", "The listed frequencies are harmonic, at Γ and transverse, with each degenerate set given once. Stability away from Γ wasn't calculated.", "The values leave out spin–orbit coupling.", "The remaining notes are on the crystal's structure and ground state.", "In a wide-gap oxide of Ti, V, Nb, Ta, Mo or W, the gap in r²SCAN is typically 0 to 15% below the measured edge of absorption, by our tests."], "structure": {"cell": {"a": 9.807, "b": 5.519, "c": 17.046, "beta": 124.04}, "sites": [["Ca", "2a", 0, 0, 0], ["Ca", "2d", 0.5, 0, 0.5], ["Ca", "4e", 0.0463, 0.0196, 0.395], ["Ca", "4e", 0.2855, 0.5033, 0.7709], ["Ca", "4e", 0.3773, 0.0183, 0.0715], ["Ta", "4e", 0.174, 0.5079, 0.3358], ["Ta", "4e", 0.3322, 0.5105, 0.1641], ["O", "4e", 0.0458, 0.699, 0.7498], ["O", "4e", 0.1226, 0.6154, 0.4238], ["O", "4e", 0.172, 0.1702, 0.5533], ["O", "4e", 0.1979, 0.7039, 0.6293], ["O", "4e", 0.2236, 0.0923, 0.735], ["O", "4e", 0.2638, 0.2103, 0.4038], ["O", "4e", 0.378, 0.6783, 0.3987], ["O", "4e", 0.4434, 0.6183, 0.1069], ["O", "4e", 0.48, 0.2089, 0.2176]], "relaxed_in": "r²SCAN", "starting_structure": "a calculated one from the Materials Project"}, "values": {"static_permittivity": 27.3, "electronic_permittivity": 4.0, "ionic_permittivity": 23.3, "refractive_index": 2.0, "principal_refractive_indices": [1.976, 2.006, 2.017], "birefringence": 0.041, "reflectance_below_the_gap": 0.111, "electronic_polarisability_Å3_per_formula_unit": 22.8, "static_permittivity_tensor": [[33.2, 0, -6.7], [0, 26.8, 0], [-6.7, 0, 21.9]], "electronic_permittivity_tensor": [[4.02, 0, 0.02], [0, 4.07, 0], [0.02, 0, 3.91]], "born_charges_e": [{"site": "Ca1", "mean": 2.83, "tensor": [[2.87, -0.14, 0.19], [0.12, 2.67, -0.42], [0.06, 0.31, 2.94]]}, {"site": "Ca2", "mean": 2.81, "tensor": [[2.59, 0.32, -0.04], [-0.37, 2.66, -0.01], [0.03, -0.05, 3.19]]}, {"site": "Ca3", "mean": 2.43, "tensor": [[2.43, -0.04, 0.16], [0.19, 2.34, 0.04], [0.02, 0.16, 2.52]]}, {"site": "Ca4", "mean": 2.37, "tensor": [[2.55, -0.14, -0.05], [-0.04, 2.7, -0.22], [-0.01, -0.08, 1.87]]}, {"site": "Ca5", "mean": 2.46, "tensor": [[2.2, 0.2, -0.01], [-0.04, 2.47, 0.05], [0.08, 0.14, 2.7]]}, {"site": "Ta1", "mean": 6.24, "tensor": [[6.32, -0.31, -0.14], [0.59, 6.5, -0.02], [-0.03, -0.01, 5.89]]}, {"site": "Ta2", "mean": 6.3, "tensor": [[6.56, 0.1, 0.1], [-0.13, 6.55, 0.63], [0.04, -0.17, 5.78]]}, {"site": "O1", "mean": -2.67, "tensor": [[-2.39, -0.93, -0.81], [-0.9, -3.2, -1.13], [-0.67, -1.06, -2.43]]}, {"site": "O2", "mean": -2.44, "tensor": [[-2.69, 0.56, 1.0], [0.43, -1.98, -0.26], [0.97, -0.19, -2.64]]}, {"site": "O3", "mean": -2.48, "tensor": [[-1.82, 0.32, -0.55], [0.25, -2.38, 1.0], [-0.48, 0.93, -3.25]]}, {"site": "O4", "mean": -2.4, "tensor": [[-2.24, -0.77, -0.29], [-0.74, -2.98, -0.41], [-0.34, -0.53, -2.0]]}, {"site": "O5", "mean": -2.69, "tensor": [[-3.69, -0.04, 1.33], [0.06, -1.94, -0.07], [1.24, -0.1, -2.44]]}, {"site": "O6", "mean": -2.43, "tensor": [[-1.84, 0.26, -0.22], [0.16, -3.19, 0.81], [-0.18, 0.9, -2.27]]}, {"site": "O7", "mean": -2.4, "tensor": [[-2.84, -0.75, -0.72], [-0.81, -2.23, -0.51], [-0.8, -0.54, -2.11]]}, {"site": "O8", "mean": -2.42, "tensor": [[-3.15, -0.39, 0.73], [-0.34, -2.02, 0.26], [0.79, 0.38, -2.09]]}, {"site": "O9", "mean": -2.67, "tensor": [[-2.11, 0.9, -0.62], [0.94, -3.3, 1.08], [-0.68, 1.07, -2.61]]}], "infrared_active_frequencies_cm-1": [82, 83, 84, 87, 102, 105, 114, 115, 127, 130, 133, 136, 145, 150, 151, 153, 161, 168, 168, 179, 182, 190, 190, 192, 197, 202, 205, 213, 214, 221, 223, 226, 235, 237, 240, 242, 245, 259, 261, 266, 273, 275, 283, 288, 290, 294, 295, 297, 299, 308, 315, 315, 324, 326, 328, 332, 336, 347, 354, 361, 378, 386, 394, 404, 408, 418, 421, 429, 445, 453, 462, 471, 473, 478, 480, 506, 508, 520, 529, 533, 548, 607, 612, 616, 628, 630, 632, 650, 650, 791, 800, 801, 806], "permittivity_that_each_adds": [0.36, 0.3, 3.45, 0.0, 0.76, 0.16, 0.34, 0.61, 0.68, 0.0, 1.17, 0.01, 0.04, 0.09, 0.13, 0.08, 0.16, 0.36, 0.17, 0.55, 0.16, 0.39, 1.71, 0.0, 0.01, 0.12, 0.33, 0.22, 2.2, 1.43, 0.64, 0.78, 0.05, 0.06, 0.1, 0.12, 0.11, 0.07, 0.03, 0.05, 0.08, 0.18, 0.0, 0.04, 0.57, 0.0, 0.4, 0.0, 0.08, 0.0, 0.0, 0.05, 0.1, 0.08, 0.1, 0.09, 0.47, 0.84, 0.61, 0.02, 0.07, 0.02, 0.04, 0.05, 0.01, 0.01, 0.02, 0.0, 0.03, 0.01, 0.02, 0.0, 0.02, 0.0, 0.01, 0.01, 0.19, 0.02, 0.08, 0.1, 0.39, 0.07, 0.07, 0.1, 0.01, 0.14, 0.07, 0.01, 0.01, 0.0, 0.0, 0.0, 0.01], "other_optical_frequencies_cm-1": [66, 70, 78, 89, 99, 99, 105, 113, 117, 124, 130, 134, 145, 147, 166, 168, 173, 179, 182, 184, 188, 190, 197, 198, 200, 202, 217, 218, 223, 228, 236, 241, 248, 254, 260, 261, 264, 269, 274, 278, 287, 296, 300, 303, 318, 324, 327, 327, 340, 349, 368, 379, 381, 386, 400, 405, 411, 421, 438, 450, 450, 452, 454, 464, 465, 482, 504, 509, 520, 527, 531, 610, 613, 618, 625, 633, 637, 705, 722, 732, 790, 798, 801, 814], "highest_polar_longitudinal_frequency_cm-1": 817}, "measured": ["Measured on Ca4Ta2O9 (phase not stated): static permittivity 22 (ceramic, at microwave frequency).", "Measured on Ca4Ta2O9 (phase not stated): static permittivity 22 (ceramic, microwave frequency)."], "ground_state": {"method": "r²SCAN", "program": "dft", "energy_above_hull_meV_per_atom": 0, "magnetic_order": "none"}, "notes_on_the_results": {"notes": ["Of the 23.3 that the ions add to the mean permittivity, 3.45 comes from the vibration at 84 cm⁻¹ (kinetic energy 41% Ta, 34% O and 25% Ca) and 2.20 from that at 214 cm⁻¹ (51% O, 34% Ca and 15% Ta). The lowest vibration that adds 0.1 or more is at 82 cm⁻¹ (36% Ta, 33% Ca and 31% O), and adds 0.36. The polar vibrations' mean frequency, weighted by what each adds and taken over inverse squares, is 142 cm⁻¹.", "The lowest optical vibration's kinetic energy is 62% Ta, 21% O and 17% Ca, and the highest one's 99% O.", "The structure's symmetry forbids piezoelectricity."]}, "run_times": {"this_property": ["r²SCAN DFPT Γ-point phonons, permittivity and Born charges with their ground state (60 atoms, 16 k-points, further k-points of its own for the field's response): 6.3 min on 16 vCPUs (AMD EPYC)."]}}